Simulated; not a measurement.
{"formula": "PtAuZn2", "space_group": "Pmm2", "property": "orbital make-up of the electronic states", "method": {"name": "r²SCAN, with Löwdin's projections of the states", "program": "our DFT code", "known_error": "In our tests on 61 crystals, our DFT code and VASP agreed within 0.05 eV on a centre and 1 point on a share nine times in ten, but another choice of orbitals often changes a share by 10 to 60% of itself, and typically moves a centre by 0.1 eV, or by 0.3 for an early metal's d and 0.7 for a metal's p."}, "notes": ["Our DFT code projects the states on free atoms' orbitals, made orthogonal by Löwdin's method, and our own script averages over energy, so counts and shares are approximate.", "A shell's centre is the mean energy of the middle 80% of its filled states, over all its element's atoms, and its marks are the means around their 10% and 90% points. Its count includes its share of the bonds, so a formally empty shell has one too.", "In our tests against measurement (in arXiv:1505.05245 and arXiv:2007.11150), r²SCAN put the d states of Zn and Cd 1.6 to 3.2 eV too high.", "Energies are from the Fermi level, and states are counted down to −12 eV, or −17 for Zn 3d. A shell may have gaps between its marks, so its centre is a mean and needn't be a level. Weight in a distant band can pull a mark far out, and the centre too.", "Densities of states are of both spins, and are converged to about 5%, except beside narrow peaks and in dips. Those at the Fermi level are averaged over about 0.1 eV, so beside a steep edge they take in its tail.", "These states are calculated without spin–orbit coupling, which would split Au 5d and Pt 5d."], "caution": "Some of these results are doubtful; see the notes after them.", "values": {"filled_shells": {"Pt 5d": {"electrons_per_atom": 9.3, "centre_eV": -3.38, "lower_mark_eV": -6.0, "upper_mark_eV": -1.8}, "Au 5d": {"electrons_per_atom": 9.8, "centre_eV": -5.33, "lower_mark_eV": -7.5, "upper_mark_eV": -3.4}, "Zn 3d": {"electrons_per_atom": 10.0, "centre_eV": -7.74, "lower_mark_eV": -8.2, "upper_mark_eV": -6.7}}, "states_at_the_fermi_level_per_eV_per_atom": 0.25, "mean_states_per_eV_per_atom_in_ranges_from_the_fermi_level": {"−1.5 to 0 eV": 0.28, "−0.3 to 0 eV": 0.25, "0 to 0.3 eV": 0.26, "0 to 1.5 eV": 0.27}, "shares_at_the_fermi_level_percent": {"Pt 5d": 20, "Au 5d": 6, "Zn 3d": 1, "the rest": 72}, "states_at_the_fermi_level_per_eV_per_atom_of_its_element": {"Pt 5d": 0.2, "Au 5d": 0.064, "Zn 3d": 0.007}}, "structure": {"cell": {"a": 2.848, "b": 4.531, "c": 4.607}, "sites": [["Pt", "1a", 0, 0, 0], ["Au", "1b", 0, 0.5, 0.4266], ["Zn", "1c", 0.5, 0, 0.5063], ["Zn", "1d", 0.5, 0.5, 0.9267]], "relaxed_in": "r²SCAN", "starting_structure": "a calculated one from the Alexandria database"}, "ground_state": {"method": "r²SCAN", "program": "our DFT code", "energy_above_hull_meV_per_atom": 30, "magnetic_order": "none"}, "notes_on_the_results": {"notes": ["Within 1.5 eV of the Fermi level the density of states, per eV and atom and averaged over about 0.1 eV, is highest (0.31) at the lower end of that range. Within 1.5 eV of the Fermi level it is lowest (0.25) at +0.70 eV.", "The rest of the states lies in shells that aren't named, such as most elements' outer s, or in no orbital, as between the atoms. At the Fermi level it is so large that the named shells are a poor description. Most metals' empty p shells aren't projected on, so their neighbours' counts and shares take in part of that weight.", "The remaining notes are on the crystal's structure and ground state.", "Another structure of this formula, one from Alexandria in space group P4/mmm, lies 14 meV per atom below the crystal."]}, "run_times": {"this_property": ["Our DFT code, r²SCAN single point with density of states (4 atoms, 768 k-points, 4,830-point k-mesh for the density of states): 87 s on 4 vCPUs (Intel Xeon)."]}}